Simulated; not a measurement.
{"formula": "C16H19NO2S", "space_group": "P-1", "property": "spin–orbit splittings at the band edges", "method": {"name": "r²SCAN with spin–orbit coupling", "program": "dft", "known_error": "In our tests on 11 semiconductors with no atom heavier than tellurium, r²SCAN's split-off energies were typically 5% under the measured ones (in Carrier and Wei, arXiv:cond-mat/0403409), while its gaps are usually too narrow, and its spin splittings have had only one test against measurement (Sakano et al., arXiv:1205.3005)."}, "notes": ["The bands, and so the gap, were made self-consistent with spin–orbit coupling, with no atom moved.", "The crystal has an inversion, which with time reversal keeps every level twofold, so no band's spins are split.", "Coordinates of k are in the reciprocal axes of the conventional cell.", "The remaining notes are on the crystal's structure and ground state.", "In a crystal of molecules, the gap in r²SCAN+rVV10 was typically 35 to 45% narrower than by G₀W₀ in our tests."], "structure": {"cell": {"a": 7.992, "b": 8.304, "c": 10.505, "alpha": 86.66, "beta": 89.47, "gamma": 86.52}, "sites": [["C", "2i", 0.015, 0.2798, 0.0946], ["C", "2i", 0.0772, 0.0022, 0.1684], ["C", "2i", 0.0937, 0.0212, 0.8325], ["C", "2i", 0.1304, 0.1546, 0.1303], ["C", "2i", 0.1558, 0.7448, 0.9018], ["C", "2i", 0.1848, 0.673, 0.5775], ["C", "2i", 0.2009, 0.8662, 0.2086], ["C", "2i", 0.2131, 0.8968, 0.8656], ["C", "2i", 0.233, 0.1761, 0.5336], ["C", "2i", 0.2825, 0.3746, 0.3491], ["C", "2i", 0.3681, 0.6536, 0.6088], ["C", "2i", 0.3468, 0.2728, 0.4496], ["C", "2i", 0.3958, 0.9289, 0.8612], ["C", "2i", 0.3896, 0.4562, 0.2679], ["C", "2i", 0.4374, 0.5588, 0.7129], ["C", "2i", 0.4806, 0.7362, 0.5305], ["H", "2i", 0.0564, 0.3978, 0.0641], ["H", "2i", 0.1122, 0.7303, 0.6529], ["H", "2i", 0.1357, 0.1408, 0.808], ["H", "2i", 0.1392, 0.7531, 0.2254], ["H", "2i", 0.133, 0.5564, 0.5652], ["H", "2i", 0.1671, 0.7477, 0.4893], ["H", "2i", 0.1488, 0.387, 0.3317], ["H", "2i", 0.1544, 0.2544, 0.5928], ["H", "2i", 0.1489, 0.1108, 0.4763], ["H", "2i", 0.2629, 0.1754, 0.1264], ["H", "2i", 0.2994, 0.8486, 0.1372], ["H", "2i", 0.2641, 0.8923, 0.2964], ["H", "2i", 0.3033, 0.0887, 0.5972], ["H", "2i", 0.3394, 0.5302, 0.1873], ["H", "2i", 0.3782, 0.6397, 0.9807], ["H", "2i", 0.4109, 0.0587, 0.8528], ["H", "2i", 0.4304, 0.812, 0.4505], ["H", "2i", 0.4589, 0.8748, 0.7796], ["H", "2i", 0.4626, 0.8797, 0.9464], ["O", "2i", 0.1587, 0.4259, 0.7851], ["O", "2i", 0.4206, 0.35, 0.9067], ["N", "2i", 0.2704, 0.6112, 0.9378], ["S", "2i", 0.3144, 0.4704, 0.8359]], "relaxed_in": "r²SCAN+rVV10", "starting_structure": "a measured one from the Crystallography Open Database"}, "values": {"r²SCAN_gap_without_the_coupling_eV": 3.59, "r²SCAN_gap_with_the_coupling_eV": 3.59, "valence_top_at": "zone-boundary point k = (0.5, 0, 0.5)", "conduction_bottom_at": "zone-boundary point k = (0.5, 0, 0)", "valence_spin_splitting_meV": 0, "valence_spin_splitting_coefficient_α_eV_Å": 0, "conduction_spin_splitting_meV": 0, "conduction_spin_splitting_coefficient_α_eV_Å": 0}, "ground_state": {"method": "r²SCAN+rVV10", "program": "dft", "energy_above_hull_meV_per_atom": 153, "magnetic_order": "none"}, "notes_on_the_results": {"notes": ["Without the coupling, neither edge is a threefold level that lies clear of the other bands, so no split-off energy is given.", "The remaining notes are on the crystal's structure and ground state.", "Its volume ends 8% smaller than in the measured structure from which it began. The calculation leaves out thermal and zero-point expansion."]}, "run_times": {"this_property": ["r²SCAN single point, 2 runs (78 atoms): 6 s (18 k-points) and 33 s (60 k-points) on 16 vCPUs.", "r²SCAN single point with band energies, 2 runs (78 atoms, 18 k-points): 15 s (bands at 38 k-points) and 20 s (bands at 66 k-points) on 16 vCPUs (AMD EPYC).", "r²SCAN+SOC single point with band energies (78 atoms, 18 k-points, with a search for the band edges over many further k-points): 22 s on 16 vCPUs (AMD EPYC).", "Together these used 26 vCPU-minutes."]}}